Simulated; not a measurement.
{"formula": "YCu2Ge2", "space_group": "I4/mmm", "property": "Raman spectrum", "method": {"name": "harmonic modes at Γ, from force constants by perturbation theory in r²SCAN", "program": "The DFT code, with our own scripts for the modes and their symmetries", "known_error": "In our tests on 8 metals, half of 23 measured Raman lines were met within 2.1%, but three were 13 to 15% off."}, "notes": ["Only a few kinds of bond are examined in naming a mode's motion, so it may also stretch others.", "The lines' areas aren't calculated.", "The k-points can move a metal's low modes far: in our tests a denser mesh raised one by half in one metal, and made a large imaginary one real in another."], "caution": "Some of these results are doubtful; see the notes after them.", "values": {"lines_allowed_by_symmetry": 4, "strongest_line_cm-1": null, "strongest_line_percent_of_area": null, "strongest_line_efficiency_1e-9_per_cm_per_sr": null, "total_efficiency_1e-9_per_cm_per_sr": null, "lines": [{"frequency_cm-1": 65, "symmetry": "Eg", "kinetic_energy_and_motion": "Cu 55%, Ge 45%"}, {"frequency_cm-1": 141, "symmetry": "B1g", "kinetic_energy_and_motion": "Cu 100%"}, {"frequency_cm-1": 227, "symmetry": "Eg", "kinetic_energy_and_motion": "Ge 55%, Cu 45%; stretches Cu–Ge"}, {"frequency_cm-1": 262, "symmetry": "A1g", "kinetic_energy_and_motion": "Ge 100%; stretches Ge–Ge"}], "optical_modes_by_where_symmetry_allows_them": {"Raman": "A1g + B1g + 2Eg", "infrared": "2A2u + 2Eu"}}, "structure": {"cell": {"a": 4.033, "c": 10.257}, "sites": [["Y", "2a", 0, 0, 0], ["Cu", "4d", 0, 0.5, 0.25], ["Ge", "4e", 0, 0, 0.3805]], "relaxed_in": "r²SCAN", "starting_structure": "a calculated one from the Materials Project"}, "ground_state": {"method": "r²SCAN", "program": "dft", "energy_above_hull_meV_per_atom": 0, "magnetic_order": "none"}, "notes_on_the_results": {"notes": ["In r²SCAN the crystal has no gap, so any laser would be in resonance.", "A separate calculation of its harmonic spectrum, by frozen waves, found no imaginary mode at its own wavevectors."]}, "run_times": {"this_property": ["r²SCAN DFPT Γ-point phonons with their ground state (5 atoms, 1,125 k-points): 2.8 min on 16 vCPUs (AMD EPYC)."]}}